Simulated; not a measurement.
{"property": "core-level binding energies and their shifts (XPS)", "surface": "Si(100)-(2×1), with one OH and one H on each dimer, and every OH on the same side of the row", "species": "hexyne (3-hexyne), after a reaction on the surface. 2 of its C are each bonded to 1 Si of the surface. It has gone into one of the slab's bonds. Within the slab 1 Si–Si bond opened.", "structure_from": "r²SCAN+rVV10 in our DFT code relaxed it, after a search with a learned potential. That search was for the whole adsorbate and met this product on the way, so other products may lie lower, and the barrier to it wasn't calculated. In that functional it lies at -1.92 eV from the clean slab and the free adsorbate.", "series": ["Core levels of the products of the adsorption of hexyne on Si(100), changing how the surface is ended"], "slab": "The slab was cut from the bulk crystal, with 7 atomic layers and an H-capped back. The lowest 2 layers and their H are held. The best arrangements from annealing with the learned potential PET-MAD-S were at most 0.01 eV lower in DFT. Here its cell has 56 Si, 34 H, 4 O and 6 C in all, on 1.18 nm², which makes 0.85 of the added species per nm². The clean face is metastable, as a rearranged form of a slab of 84 atoms lies about 0.8 eV lower in r²SCAN+rVV10.", "definition": "A binding energy is the energy that takes one electron out of that atom's core shell, with the other electrons relaxed and the nuclei held, as in the main line of an X-ray photoelectron spectrum (XPS). It counts from the clean face's vacuum level, with the substrate's own lines held where they are on the clean face, as spectra are aligned in practice. A measured spectrum counts from the sample's Fermi level, and so lies several eV lower, so it's the distances between the lines here, the substrate's included, that compare with one. A shift is this line less the other, so that a positive one is a higher binding energy. Its initial-state part is the change in the depth of the shell's Kohn–Sham level without a hole, and its final-state part is the rest, which is negative where the hole is better screened. Satellites, multiplets and vibrations are left out.", "method": "Plane-wave PAW DFT in VASP 6.6.1, in r²SCAN, HSE06 and PBEsol, all on that one structure, with a cutoff of 450 eV, real-space projectors, Gaussian smearing of 0.05 eV, a shifted 2×2 mesh, and the Coulomb kernel cut off across the vacuum. The PAW files are Si_GW, H, O and C. Each energy is the difference of two self-consistent total energies, with and without the hole (ΔSCF). The hole is spherical and has no spin, and the rest of the core is frozen. The runs have no spin. The electron leaves the slab. Our own classical correction turns the thin slab, with a hole in every cell, into a thick solid with one hole. It treats the hole as a charge in a layered dielectric (after Komsa and Pasquarello, Phys. Rev. Lett. 110, 095505, 2013), whose permittivity is the slab's own answer to a field in r²SCAN. With a hole the bands' fillings are held, with few or no empty bands, so VASP's warnings of too few bands and of their order are expected. The energy is minimised until a step gains under 3 meV, or for at most 16 steps (twice, if those still gain over 30), in PBEsol from the ground state's orbitals, and then in each other functional from the last one's. That aims at the state which grows out of the ground state, though where the hole pulls an empty level down, electrons can drift into it. HSE06 took one point of that mesh, plus r²SCAN's change from there to the whole mesh. Charges are Bader's, from critic2, and count the hole's own. They're only a rough guide to a shift, since a hole makes its atom's basin swell, and the border between two atoms of one element moves easily. So a species' gain of Bader electrons overstates what the hole draws from the slab, most of all where its atom is bonded to the surface. A bond here is a distance within about 0.4 Å of the sum of two covalent radii.", "scale": "The calculation gives only differences, so each functional is made to match one measured line of each element, which no shift depends on: C 1s at 290.84 eV in CH4 gas (as given by Wang and Chong, 2025); Si 2p3/2 at 107.1 eV in SiH4 gas (our estimate from the 107.3 eV that Ozaki et al., 2016 give for Si 2p, which we take for the doublet's centre).", "known_errors": "Our lab check was on bare and ended faces of Si, Ge, diamond and SiC, small organic molecules on Si and Ge, and bare III–V faces. r²SCAN missed 31 measured shifts between two lines of one element in one sample by 0.12 eV on average, or 25% of their mean size (HSE06 by 0.12 eV and PBEsol by 0.14 eV), and by 0.6 at most, and had the right sign in 24 of the 25 of 0.2 eV or more. It missed 6 distances between lines of unlike elements by 0.17 eV on average, or 0.06% (HSE06 by 0.16 eV and PBEsol by 0.24 eV), and by 0.3 at most. In a change of those from one species or surface to another it missed by 0.23 eV, or 25% of the changes' mean size. That met our own marks. On the molecules by which we chose the PAW files, r²SCAN's shifts differed on average from those of all-electron PySCF, whose whole core relaxes, by 0.05 eV for C (1%; 10 molecules; 0.03 eV in the final-state part alone) and 0.18 eV for Si (7%; 6 molecules; 0.11 eV in the final-state part alone). In tests on a few insulators and semiconductors, a line moved by 0.03 eV on average and 0.16 at most with the holes twice as far apart, at the same coverage (21 holes, in PBEsol); by 0.03 eV on average and 0.10 at most with a thicker slab (9 holes, in PBEsol); by 0.01 eV on average and 0.08 at most with a finer k-mesh (15 holes, in PBEsol); by 0.03 eV on average and 0.13 at most with a cutoff of 600 eV and exact projectors (9 holes, in r²SCAN). No shift of a surface species from a free molecule was checked against measurements, and such a one also has the error of the face's vacuum level. The lines are for this coverage, and include the field of the species in the other cells. In three PBEsol tests outside metals, a quarter of the coverage moved a line by 0.14 to 0.37 eV, or 14 to 27% of the species' change to the vacuum level. A line also depends on its structure: bonds 0.02 Å shorter moved one molecule's Hf 4f by 0.22 eV.", "substrate": {"about": "Its own lines are of a hole on one atom near the clean slab's middle, which is only 6 Å under its outermost atoms, moved by their initial-state shifts to the mean of that element's atoms there.", "binding_energy_eV": {"Si 2p3/2": {"r²SCAN": 103.57, "HSE06": 103.68, "PBEsol": 103.71}}, "standard_deviation_of_those_atoms'_levels_in_r²SCAN_eV": {"Si": 0.15}, "electronic_permittivity_in_the_slab's_middle_in_r²SCAN": 11.2, "change_of_the_vacuum_level_from_the_clean_face's_in_r²SCAN_eV": -0.35}, "lines": [{"line": "C 1s", "atom": "C1", "which_is": "C in C6H10, bonded to 2 C, and to Si of the surface", "atoms_like_it_with_itself": 2, "bond_lengths_ang": {"C": [1.35, 1.52], "surface Si": [1.9]}, "height_over_the_clean_face's_outermost_heavy_atom_ang": 0.1, "binding_energy_eV": {"r²SCAN": 288.17, "HSE06": 288.28, "PBEsol": 288.28}, "shifts": [{"from": "free hexyne's C bonded to 2 C", "eV": {"r²SCAN": -1.64, "HSE06": -1.62, "PBEsol": -1.65}, "initial-state_part_in_r²SCAN_eV": 0.93, "final-state_part_in_r²SCAN_eV": -2.57}], "in_r²SCAN": {"bader_charge_without_and_with_the_hole_e": [-0.64, -1.46], "species'_gain_of_bader_electrons_with_the_hole": 0.43, "range_of_the_like_atoms'_initial-state_shifts_from_this_one_eV": [0.0, 0.06], "correction_for_the_hole's_images_already_included_eV": 2.71}}, {"line": "C 1s", "atom": "C2", "which_is": "C in C6H10, bonded to 2 H and 2 C", "atoms_like_it_with_itself": 2, "bond_lengths_ang": {"H": [1.09, 1.1], "C": [1.52, 1.53]}, "height_over_the_clean_face's_outermost_heavy_atom_ang": 1.4, "binding_energy_eV": {"r²SCAN": 289.33, "HSE06": 289.37, "PBEsol": 289.35}, "shifts": [{"from": "free hexyne's C bonded to 2 H and 2 C", "eV": {"r²SCAN": -1.96, "HSE06": -1.92, "PBEsol": -1.94}, "initial-state_part_in_r²SCAN_eV": -0.14, "final-state_part_in_r²SCAN_eV": -1.82}], "in_r²SCAN": {"bader_charge_without_and_with_the_hole_e": [0.02, -1.07], "species'_gain_of_bader_electrons_with_the_hole": 0.26, "range_of_the_like_atoms'_initial-state_shifts_from_this_one_eV": [0.0, 0.05], "correction_for_the_hole's_images_already_included_eV": 2.98}}, {"line": "C 1s", "atom": "C3", "which_is": "C in C6H10, bonded to 3 H and C", "atoms_like_it_with_itself": 2, "bond_lengths_ang": {"H": [1.09, 1.09, 1.09], "C": [1.53]}, "height_over_the_clean_face's_outermost_heavy_atom_ang": 2.0, "binding_energy_eV": {"r²SCAN": 289.41, "HSE06": 289.43, "PBEsol": 289.39}, "shifts": [{"from": "free hexyne's C bonded to 3 H and C", "eV": {"r²SCAN": -1.18, "HSE06": -1.18, "PBEsol": -1.22}, "initial-state_part_in_r²SCAN_eV": 0.23, "final-state_part_in_r²SCAN_eV": -1.41}], "in_r²SCAN": {"bader_charge_without_and_with_the_hole_e": [-0.05, -1.09], "species'_gain_of_bader_electrons_with_the_hole": 0.19, "correction_for_the_hole's_images_already_included_eV": 3.14}}, {"line": "Si 2p3/2", "atom": "Si4", "which_is": "surface Si bonded to H and 2 Si, and to C of the species", "atoms_like_it_with_itself": 1, "bond_lengths_ang": {"H": [1.49], "Si": [2.35, 2.35], "species C": [1.89]}, "height_over_the_clean_face's_outermost_heavy_atom_ang": -1.4, "binding_energy_eV": {"r²SCAN": 103.94, "HSE06": 104.04, "PBEsol": 103.99}, "shifts": [{"from": "the substrate's own line", "eV": {"r²SCAN": 0.37, "HSE06": 0.35, "PBEsol": 0.28}, "initial-state_part_in_r²SCAN_eV": -0.1, "final-state_part_in_r²SCAN_eV": 0.47}], "in_r²SCAN": {"bader_charge_without_and_with_the_hole_e": [1.32, 0.02], "correction_for_the_hole's_images_already_included_eV": 2.51}}, {"line": "Si 2p3/2", "atom": "Si5", "which_is": "surface Si bonded to O and 2 Si, and to C of the species", "atoms_like_it_with_itself": 1, "bond_lengths_ang": {"O": [1.67], "Si": [2.36, 2.37], "species C": [1.9]}, "height_over_the_clean_face's_outermost_heavy_atom_ang": -1.4, "binding_energy_eV": {"r²SCAN": 104.7, "HSE06": 104.8, "PBEsol": 104.7}, "shifts": [{"from": "the substrate's own line", "eV": {"r²SCAN": 1.13, "HSE06": 1.11, "PBEsol": 0.99}, "initial-state_part_in_r²SCAN_eV": 0.55, "final-state_part_in_r²SCAN_eV": 0.58}], "in_r²SCAN": {"bader_charge_without_and_with_the_hole_e": [1.51, 0.44], "correction_for_the_hole's_images_already_included_eV": 2.51}}], "agreement_of_the_functionals": {"shifts_whose_sign_they_agree_on": 5, "shifts_whose_sign_they_disagree_on": 0, "their_mean_span": "0.07 eV, or 5% of the shifts' mean size"}, "clean_face's_top_atoms'_binding_energies_in_r²SCAN_eV": ["Si bonded to O and 3 Si, 1.5 Å deep: 104.55", "Si bonded to H and 3 Si, 1.5 Å deep: 103.77", "Si bonded to 4 Si, 2.8 Å deep: 103.48"], "structure": {"about": "In Å, with z along the outward normal. The atoms with lines are numbered, and the rest of the species and the slab's nearest atoms follow.", "cell_ang": [[10.872, 0.0, 0.0], [0.0, 10.872, 0.0], [0.0, 0.0, 24.0]], "atoms": ["C1 0.00 0.00 0.00", "C2 1.61 -1.46 1.27", "C3 0.04 1.67 1.91", "Si4 1.86 -1.68 -1.52", "Si5 -0.80 0.90 -1.47", "C -0.63 0.43 1.32", "C 1.02 -0.89 -0.02", "C 1.10 -2.87 1.58", "H 1.10 1.48 2.12", "H -0.44 1.98 2.84", "H 0.02 2.51 1.21", "H -1.69 0.65 1.17", "H -0.58 -0.39 2.04", "H 2.70 -1.50 1.16", "H 1.40 -0.80 2.11", "H 0.01 -2.87 1.70", "H 1.55 -3.26 2.49", "H 1.33 -3.56 0.76", "H 2.84 -2.64 -0.93", "O -1.95 1.93 -0.84", "H -1.65 2.72 -0.38", "Si 3.20 -0.29 -2.85", "Si 0.47 -3.04 -2.85", "Si -2.15 -0.45 -2.84", "Si 0.59 2.28 -2.80", "H -3.00 -1.37 0.46", "O 1.95 3.74 -0.09", "H -1.00 -4.34 -0.23", "H 2.52 4.42 0.29", "O -3.60 -1.91 -0.07", "H 4.47 1.13 -0.21", "O 4.53 6.24 -0.10", "H 5.08 6.85 0.41"]}, "run_times": ["the ground state of a slab in VASP, in PBEsol and then r²SCAN, with its answer to a field (100 atoms): 471 s on 16 vCPUs (Intel Xeon).", "the ground state of a slab in VASP, in PBEsol and then r²SCAN and then HSE06 (100 atoms): 540 s on 16 vCPUs (Intel Xeon).", "a core hole of a slab in VASP, in PBEsol and then r²SCAN, 5 runs (100 atoms): 237 to 338 s each on 16 vCPUs (AMD EPYC, Intel Xeon).", "a core hole of a slab in VASP, in PBEsol and then r²SCAN and then HSE06, 5 runs (100 atoms): 316 to 515 s each on 16 vCPUs (AMD EPYC, Intel Xeon)."]}